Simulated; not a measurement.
{"formula": "Ba2In3Ge", "space_group": "Pmm2", "property": "orbital make-up of the electronic states", "method": {"name": "r²SCAN, with Löwdin's projections of the states", "program": "our DFT code", "known_error": "In our tests on 61 crystals, our DFT code and VASP agreed within 0.05 eV on a centre and 1 point on a share nine times in ten, but another choice of orbitals often changes a share by 10 to 60% of itself, and typically moves a centre by 0.1 eV, or by 0.3 for an early metal's d and 0.7 for a metal's p."}, "notes": ["Our DFT code projects the states on free atoms' orbitals, made orthogonal by Löwdin's method, and our own script averages over energy, so counts and shares are approximate.", "A shell's centre is the mean energy of the middle 80% of its filled states, over all its element's atoms, and its marks are the means around their 10% and 90% points. Its count includes its share of the bonds, so a formally empty shell has one too.", "Energies are from the Fermi level, and states are counted down to −17 eV. A shell may have gaps between its marks, so its centre is a mean and needn't be a level. Weight in a distant band can pull a mark far out, and the centre too.", "Densities of states are of both spins, and are converged to about 5%, except beside narrow peaks and in dips. Those at the Fermi level are averaged over about 0.1 eV, so beside a steep edge they take in its tail.", "The rest of the states lies in shells that aren't named, such as most elements' outer s, or in no orbital, as between the atoms. Most metals' empty p shells aren't projected on, so their neighbours' counts and shares take in part of that weight.", "The empty d shell of Ba is projected on for the shares, and not for the counts.", "The d shell of Ba is wide enough to take in part of the neighbours' states, so its weight at the Fermi level can be too high.", "These states are calculated without spin–orbit coupling, which would split Ba 5p and In 5p."], "structure": {"cell": {"a": 4.785, "b": 5.159, "c": 8.237}, "sites": [["Ba", "1a", 0, 0, 0], ["Ba", "1c", 0.5, 0, 0.4814], ["In", "1b", 0, 0.5, 0.3199], ["In", "1b", 0, 0.5, 0.6614], ["In", "1d", 0.5, 0.5, 0.8314], ["Ge", "1d", 0.5, 0.5, 0.1564]], "relaxed_in": "r²SCAN", "starting_structure": "a calculated one from the Alexandria database"}, "values": {"filled_shells": {"Ba 5p": {"electrons_per_atom": 6.0, "centre_eV": -14.02, "lower_mark_eV": -14.1, "upper_mark_eV": -13.9}, "In 5s": {"electrons_per_atom": 1.2, "centre_eV": -5.85, "lower_mark_eV": -8.3, "upper_mark_eV": -3.0}, "In 5p": {"electrons_per_atom": 2.6, "centre_eV": -2.19, "lower_mark_eV": -7.6, "upper_mark_eV": -0.4}, "Ge 4s": {"electrons_per_atom": 1.4, "centre_eV": -8.5, "lower_mark_eV": -9.3, "upper_mark_eV": -4.6}, "Ge 4p": {"electrons_per_atom": 3.3, "centre_eV": -2.29, "lower_mark_eV": -5.7, "upper_mark_eV": -0.9}}, "states_at_the_fermi_level_per_eV_per_atom": 0.4, "mean_states_per_eV_per_atom_in_ranges_from_the_fermi_level": {"−1.5 to 0 eV": 0.59, "−0.3 to 0 eV": 0.38, "0 to 0.3 eV": 0.46, "0 to 1.5 eV": 0.46}, "shares_at_the_fermi_level_percent": {"Ba 5d": 47, "In 5p": 39, "Ge 4p": 8, "In 5s": 2, "Ge 4s": 1, "the rest": 3}, "states_at_the_fermi_level_per_eV_per_atom_of_its_element": {"Ba 5d": 0.57, "In 5s": 0.015, "In 5p": 0.31, "Ge 4s": 0.023, "Ge 4p": 0.19}}, "ground_state": {"method": "r²SCAN", "program": "our DFT code", "energy_above_hull_meV_per_atom": 45, "magnetic_order": "none"}, "notes_on_the_results": {"notes": ["Within 1.5 eV of the Fermi level the density of states, per eV and atom and averaged over about 0.1 eV, is highest (0.84) at −1.30 eV. It stays above half of that from −2.48 to −0.28 eV, which reaches beyond those 1.5 eV. Within 1.5 eV of the Fermi level it is lowest (0.32) at +1.15 eV."]}, "run_times": {"this_property": ["Our DFT code, r²SCAN single point with density of states, 2 runs (6 atoms, 280 k-points, 1,456-point k-mesh for the density of states): 31 to 33 s each on 16 vCPUs (AMD EPYC).", "Of these, the runs added for the analysis of the shells (methods run: r²SCAN) used 8.8 vCPU-minutes.", "Of these, the runs added for the analysis of the Fermi level (methods run: r²SCAN) used 8.3 vCPU-minutes.", "A calculation may also rest on runs that weren't added for it."]}}